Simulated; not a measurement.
{"formula": "La6MnBi2", "space_group": "P-62m", "property": "Bader charges", "method": {"name": "r²SCAN+rVV10, with Bader's analysis of the density", "program": "our DFT code", "known_error": "In our tests on over 100 crystals, our DFT code's and VASP's mean charges of an element differed by 0.01 e in the median, and by about 0.3 e at most, in perchlorates, where our DFT code's match a calculation with all the electrons."}, "notes": ["Sites are numbered by element in the order of the structure's list, and are given only where an element's atoms differ by 0.05 e or more.", "A Bader charge is not an oxidation state: in a salt it's usually smaller, and in an alloy it also counts how the atoms share the space.", "Our own script averages the atoms' charges, and gives any maximum of the density on a bond between two like atoms of a non-metal or metalloid to those atoms.", "Electrons between the atoms, as in an electride, count as an atom's unless the density has a maximum there.", "The values leave out spin–orbit coupling.", "The remaining notes are on the crystal's structure and ground state.", "r²SCAN+rVV10 can give a metal moments that are too large, or that the real one lacks, and can choose the wrong order."], "values": {"mean_charges_e": {"La": 0.87, "Mn": -1.69, "Bi": -1.76}, "charges_of_unlike_sites_e": {"La1": 1.01, "La2": 0.72}, "mean_basin_volumes_Å3": {"La": 30.2, "Mn": 33.7, "Bi": 44.5}}, "structure": {"cell": {"a": 8.745, "c": 4.593}, "sites": [["La", "3f", 0.4104, 0, 0], ["La", "3g", 0.7602, 0, 0.5], ["Mn", "1a", 0, 0, 0], ["Bi", "2d", "1/3", "2/3", 0.5]], "relaxed_in": "r²SCAN+rVV10", "starting_structure": "a calculated one from the Alexandria database"}, "ground_state": {"method": "r²SCAN+rVV10", "program": "our DFT code", "energy_above_hull_meV_per_atom": 24, "magnetic_order": "ferrimagnetic"}, "run_times": {"this_property": ["Our DFT code, r²SCAN+rVV10 single point with Bader charges (9 atoms, 528 k-points, spin-polarised): 78 s on 16 vCPUs (AMD EPYC)."]}}